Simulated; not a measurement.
{"formula": "BaCrS2", "space_group": "P4/nmm", "property": "vacancy", "of": {"defect": "Ba vacancy", "charge": 0}, "method": {"name": "r²SCAN supercell, relaxed in a fixed cell", "program": "dft", "known_error": "In 25 pure metals the vacancy's energy was 0.3 eV from the measured one on average and up to 1.1 eV off; no alloy or metallic compound was checked, and of magnetic compounds only two oxides, whose O vacancies were 0.3 and 0.9 eV too high."}, "notes": ["It is in an antiferromagnetic supercell of 80 atoms that repeats every 10.3 Å.", "In the compound the chemical potential of Ba is at most its element's, and wherever it is lower, the vacancy costs less by as much.", "The remaining notes are on the crystal's structure and ground state.", "r²SCAN can give a metal moments that are too large, or that the real one lacks, and can choose the wrong order.", "r²SCAN puts the magnetic metals Cr, Fe and Co too low in energy beside many of their compounds, so this crystal's energy above the hull may be too high."], "caution": "The crystal's structure or ground state is in some doubt; see the notes after the results.", "structure": {"origin_choice": 2, "cell": {"a": 4.615, "c": 9.147}, "sites": [["Ba", "2c", 0.25, 0.25, 0.3114], ["Cr", "2c", 0.25, 0.25, 0.9158], ["S", "2a", 0.75, 0.25, 0], ["S", "2c", 0.25, 0.25, 0.6512]], "relaxed_in": "r²SCAN", "starting_structure": "a measured one from the Crystallography Open Database"}, "values": {"formation_energy_with_its_atom_put_in_its_element_eV": 4.23, "the_same_with_no_atom_moved_eV": 4.86, "element_as": "bcc Ba (space group Im-3m)", "change_of_net_moment_muB": 0.4}, "ground_state": {"method": "r²SCAN", "program": "dft", "energy_above_hull_meV_per_atom": 14, "magnetic_order": "antiferromagnetic", "kind_of_order_is_decided_in_this_method": false}, "notes_on_the_results": {"notes": ["Relaxing moves the nearest atoms: 9 S by up to 0.23 Å outwards; 1 Cr by 0.11 Å inwards.", "A learned potential (PET-OMat) gave DFT its first guess, and found no other low minimum by pushing the atoms around this vacancy.", "The remaining notes are on the crystal's structure and ground state.", "The crystal's relaxation began in space group Pmmn with 8 atoms in the primitive cell, and ended within 0.03 Å of the higher symmetry of space group P4/nmm.", "The magnetic order is undecided, since the lowest states are too close to rank with confidence.", "The Cr ions lie on a symmetry axis and, by a rough count from the net moment, may have their d level partly filled, and no run started from a Jahn–Teller distortion that alternates from ion to ion. So r²SCAN could have missed a gap that needs such a distortion, or an order of the orbitals or charges.", "The ground state's bands, in r²SCAN, touch or overlap only slightly, and that functional can close a real gap."]}, "run_times": {"this_property": ["The learned potential PET-OMat, relaxations of a supercell with a vacancy (79 atoms, 1 defect position): 39 s on 16 vCPUs (AMD EPYC).", "r²SCAN relaxation in a fixed cell, 2 runs (12 k-points, spin-polarised): 3.9 min (79 atoms, 5 steps) and 4.6 min (80 atoms, 4 steps) on 16 vCPUs (Intel Xeon).", "r²SCAN single point, 2 runs (spin-polarised): 1.7 min (16 atoms, 450 k-points) and 2.8 min (79 atoms, 12 k-points) on 16 vCPUs (Intel Xeon).", "r²SCAN single point (16 atoms, 60 k-points, spin-polarised): 51 s on 4 vCPUs (Intel Xeon).", "r²SCAN single point (79 atoms, 90 k-points, spin-polarised): 15 min on 32 vCPUs (Intel Xeon).", "Together these used 12 vCPU-hours.", "Its runs, timed or not, include those on the perfect crystal, but not any shared ones behind its element's energy."]}}